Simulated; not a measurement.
{"formula": "C6H6N2S", "space_group": "P2_1/c", "property": "effective masses", "method": {"name": "r²SCAN+rVV10 without spin–orbit coupling or phonons, as the bare bands' conductivity masses, averaged over each edge's carriers at 300 K", "program": "The DFT code and BoltzTraP2 26.3.1"}, "notes": ["A carrier's mass is the harmonic mean over directions.", "The distance to the next band is the least at one k-point, among the states within 0.1 eV of the edge.", "A density-of-states mass gives the effective density of states at 300 K, and can lie under the conductivity mass where a band isn't parabolic.", "Values are capped at 50 mₑ. A heavier mass is only rough, and the interpolation's noise can make it far too light.", "Coordinates of k are in the reciprocal axes of the conventional cell.", "The remaining notes are on the crystal's structure and ground state.", "In a crystal of molecules, the gap in r²SCAN+rVV10 was typically 35 to 45% narrower than by G₀W₀ in our tests."], "values": {"electron_mass_mₑ": 20, "electron_masses_by_direction_mₑ": {"at 7° from a": 12, "along b": 22, "at 7° from the normal to the ab plane": 44}, "electron_density_of_states_mass_mₑ": 18, "effective_density_of_conduction_states_at_300_K_per_cm3": 1.9e+21, "conduction_bottom_at": "near k = (0.18, 0.21, −0.44)", "distance_to_the_next_conduction_band_eV": 0.0, "hole_mass_mₑ": 8.9, "hole_masses_by_direction_mₑ": {"along a": 3.5, "along b": 21, "normal to the ab plane": "over 50"}, "hole_density_of_states_mass_mₑ": 9.3, "effective_density_of_valence_states_at_300_K_per_cm3": 7.1e+20, "valence_top_at": "Γ", "distance_to_the_next_valence_band_eV": 0.0}, "structure": {"cell": {"a": 5.724, "b": 7.379, "c": 15.293, "beta": 107.02}, "sites": [["C", "4e", 0.0102, 0.2223, 0.0793], ["C", "4e", 0.0535, 0.0386, 0.1218], ["C", "4e", 0.0819, 0.2528, 0.8449], ["C", "4e", 0.1368, 0.0833, 0.8852], ["C", "4e", 0.1597, 0.7064, 0.2009], ["C", "4e", 0.3373, 0.6628, 0.7042], ["H", "4e", 0.2122, 0.5765, 0.2336], ["H", "4e", 0.2044, 0.0657, 0.5492], ["H", "4e", 0.225, 0.1479, 0.3502], ["H", "4e", 0.3226, 0.0458, 0.9219], ["H", "4e", 0.3741, 0.2523, 0.6044], ["H", "4e", 0.5277, 0.6917, 0.7392], ["N", "4e", 0.2109, 0.1873, 0.5819], ["N", "4e", 0.2875, -0.0003, 0.1658], ["S", "4e", 0.271, 0.6939, 0.9676]], "relaxed_in": "r²SCAN+rVV10", "starting_structure": "a measured one from the Crystallography Open Database"}, "ground_state": {"method": "r²SCAN+rVV10", "program": "dft", "energy_above_hull_meV_per_atom": 187, "magnetic_order": "none"}, "notes_on_the_results": {"notes": ["Holes, whose edge lies at Γ: 3.51 mₑ along a, 20.9 along b and 340 normal to the ab plane, with a harmonic mean of 8.92. Their density-of-states mass, with all bands and valleys, is 9.28 mₑ. At the edge's own wavevector, the next band lies 0.02 eV lower. Among the states within 0.1 eV of the edge, that vertical distance falls to zero.", "The remaining notes are on the crystal's structure and ground state.", "Its volume ends 8% smaller than in the measured structure from which it began. The calculation leaves out thermal and zero-point expansion."], "on_the_method": {"known_error": "We have no test on crystals of molecules or on bands as narrow as its electrons' and holes', whose masses depend strongly on the functional, and whose real carriers often hop as small polarons."}}, "run_times": {"this_property": ["r²SCAN+rVV10 single point with band energies, 6 runs (60 atoms, 16 k-points): from 7 s (bands at 1 k-point) to 69 s (bands at 320 k-points) on 16 vCPUs (Intel Xeon), summing to 3.9 min.", "BoltzTraP2, band interpolation and Boltzmann transport (60 atoms, 10 bands, 403 irreducible k-points): 3 s on 4 vCPUs (AMD EPYC).", "Together these used 62 vCPU-minutes."]}}